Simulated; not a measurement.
{"property": "adsorption energy", "adsorbate": "H2S", "adsorbate_name": "hydrogen sulfide", "adsorbate_formula": "H2S", "surface": "bare Au(111)", "series": ["Adsorption of the hydrides of Si, P, S and Cl on bare Au(111), changing the element", "Adsorption of H2S on the close-packed faces of bare metals, changing the metal"], "definition": "The energy of the slab with one adsorbate, less those of the relaxed clean slab and the free adsorbate, so that a negative one means binding. It has no zero-point, thermal or spin–orbit term.", "method": "Plane-wave PAW DFT, with a dipole correction and Gaussian smearing of 0.2 eV, extrapolated to none. r²SCAN+rVV10 relaxed the slabs at a cutoff of 570 eV with a shifted 2×2 mesh, and their energies are single points with a shifted 4×4 mesh. rev-vdW-DF2, vdW-DF2 and RPBE each relaxed the lowest structure and its references again, with no search of its own (so a looser form may be lower in it) and with the slab scaled to its own lattice, at 510 eV (570 for vdW-DF2). The free adsorbate is in a box, at Γ with 0.01 eV of smearing. The DFT code's cutoffs are the middle of a smooth edge, and its single points have its search for lower electronic states. The slab's runs have no spin.", "slab": "The slab was cut from the bulk crystal, with 4 atomic layers. The lowest 2 are held at the bulk's places. Its cell has 64 Au, and one adsorbate on one side, which is 0.86 per nm².", "search": "The learned potential PET-MAD with D3 and another learned potential proposed poses from 208 starts and 24 further moves. DFT took a few steps in 10 trials, and went on to relax 4. The search was for the whole molecule, and didn't look for its reactions, whose products may lie much lower. Starts were put in contact, so a barrier may lie between the gas and a structure here.", "known_errors": "Against 16 measured energies of NH₃ and small organic molecules on Cu, Ag, Au and Pt, r²SCAN+rVV10 failed our check. It missed them by 0.22 eV on average (31% of their mean), always binding too strongly, and changes between like cases by 0.22 eV (42%). The other methods' errors in the energies were 11% in rev-vdW-DF2, 34% in vdW-DF2 and 55% in RPBE (4 cases). Against the RPA on its own structures, on Cu, Ru, Mo and TiN, r²SCAN+rVV10 bound molecules more strongly by 0.42 eV on average (44%, in 38 cases), and atoms and radicals by 0.45 eV (12%, in 17). rev-vdW-DF2 did so by 21% and 13%. In 70 random cases, two searches that were at least as thorough as this one differed by over 0.05 eV in five (by up to 1.2 eV, or about 50%), and in a sixth only one of them found a minimum with the molecule whole. So a lower structure is missed in a few per cent or more. In 25 cases, 1.3 to 2 times the area moved the energy by 0.02 eV on average (1%), and 0.19 at most. On ten metallic faces two more held layers moved CO's and O's energies by 0.06 eV on average (2%), and by 0.13 at most.", "notes": ["The slab lacks the real face's herringbone reconstruction."], "adsorption_energy_eV": {"r²SCAN+rVV10": -0.52, "rev-vdW-DF2": -0.45, "vdW-DF2": -0.3, "RPBE": -0.02}, "agreement": "The 4 functionals agree on the sign. They span 0.50 eV, or 96% of r²SCAN+rVV10's value.", "in_r²SCAN+rVV10": {"geometry": {"about": "A bond here is a distance within 0.4 Å of the sum of two covalent radii, or 0.3 Å with H.", "binding": "Its S is bonded to 1 Au of the surface.", "bonds_to_the_surface": {"adsorbate S (which had bonds to 2 H) to surface Au": {"ang": [2.65], "bond_index_ICOBI": [0.18]}}, "height_of_its_lowest_S_over_the_outermost_Au_ang": 2.7, "its_most_changed_bonds_free_and_adsorbed_ang": {"S–H": [[1.341, 1.346], [1.341, 1.346]]}, "angles_free_and_adsorbed_deg": {"at its bonded S": [[91.9], [92.3]]}, "largest_move_in_the_slab_but_for_H_ang": {"Au": 0.05}, "shortest_distance_to_its_periodic_images_ang": 9.86}, "parts_of_the_energy_eV": {"straining_the_slab": 0.02, "straining_the_adsorbate": 0.0, "joining_the_two_in_those_shapes": -0.54}, "rVV10's_term_within_the_whole_eV": -0.21, "bader_charges_e": {"net_on_the_adsorbate's_atoms": 0.18, "at_its_closest_bonds_before_and_after": {"adsorbate S (which had bonds to 2 H)": [0.06, 0.13], "surface Au": [-0.03, 0.03]}}, "dipole_of_the_free_adsorbate_debye": 1.01, "work_function_clean_and_covered_eV": [5.26, 4.7], "d_band_centre_of_the_clean_site_from_the_fermi_level_eV": {"Au": -3.66}, "vibrations": {"about": "Harmonic and unscaled. The slab is fixed but for atoms bonded to the adsorbate (unless 6.5 or more times as heavy as their partner), so some modes are partly the slab's. The zero-point change is with all of it fixed. The adsorbed list has only modes with over 12% of their kinetic energy on the adsorbate. Modes against the surface are rough, and those under 100 cm⁻¹ aren't listed.", "free_per_cm": [2717, 2702, 1202], "adsorbed_per_cm": [2664, 2650, 1180, 390, 385, 126], "change_of_zero_point_energy_on_adsorption_eV": 0.05}, "structure": {"about": "In Å, from the slab's nearest atom, with z along the outward normal.", "cell_ang": [[11.597, 0.0, 0.0], [-5.799, 10.044, 0.0], [0.0, 0.0, 24.0]], "adsorbate": ["S -0.01 0.05 2.65", "H -1.27 0.50 2.76", "H 0.50 1.29 2.74"], "nearest_atoms_of_the_slab": ["Au 0.00 0.00 0.00", "Au 1.46 2.54 -0.07", "Au -2.93 0.00 -0.07", "Au -1.46 2.54 -0.07", "Au 2.93 0.00 -0.06", "Au -1.47 -2.53 -0.06", "Au 1.47 -2.53 -0.06", "Au -4.35 2.51 -0.05", "Au 0.00 5.03 -0.04", "Au 4.35 2.51 -0.05"]}}, "as_the_other_functionals_relaxed_it": {"rev-vdW-DF2": {"lattice_longer_by_percent": 0.8, "bond_from_its_S_to_Au_ang": 2.67}, "vdW-DF2": {"lattice_longer_by_percent": 6.2, "binding": "Its S is near enough to the surface's Au for a long or partial bond.", "distance_from_its_S_to_Au_ang": 2.99}, "RPBE": {"lattice_longer_by_percent": 2.4, "binding": "No atom of it is within bonding distance of the surface, and it has no ordinary hydrogen bond.", "distance_from_its_S_to_Au_ang": 3.14}}, "orbital_levels_from_the_vacuum_eV": {"about": "An empty level within 1.2 eV of the vacuum is left out.", "r²SCAN+rVV10": {"free_adsorbate": {"highest_filled": -6.54}}}, "runs_below": "They are those on the slab with its adsorbate, and any that ran out of memory. The references' had like inputs, and are left out with their warnings. The first steps were stopped after six on purpose, which the DFT code can call a failure.", "run_times": ["relaxations with a learned potential, and not DFT (67 atoms): 16 s on one shared H100.", "search for poses with the learned potential PET-MAD-S 1.6.0 and D3 (67 atoms): 389 s on 16 vCPUs (Intel Xeon).", "r²SCAN+rVV10 first steps from several poses in the DFT code, 3 runs (67 atoms): 492 to 1,378 s each on 8 vCPUs (AMD EPYC).", "r²SCAN+rVV10 relaxation, 3 runs (67 atoms): 219 to 289 s each on 8 vCPUs (AMD EPYC).", "r²SCAN+rVV10 forces at displaced structures, for vibrations, in the DFT code (67 atoms): 2,140 s on 8 vCPUs (AMD EPYC).", "r²SCAN+rVV10 single point (67 atoms): 672 s on 16 vCPUs (AMD EPYC).", "rev-vdW-DF2 relaxation (67 atoms): 90 s on 8 vCPUs (AMD EPYC).", "rev-vdW-DF2 single point (67 atoms): 85 s on 16 vCPUs (AMD EPYC).", "vdW-DF2 relaxation (67 atoms): 288 s on 8 vCPUs (AMD EPYC).", "vdW-DF2 single point (67 atoms): 123 s on 16 vCPUs (AMD EPYC).", "RPBE relaxation (67 atoms): 190 s on 8 vCPUs (AMD EPYC).", "RPBE single point (67 atoms): 87 s on 16 vCPUs (AMD EPYC)."]}